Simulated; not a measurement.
{"formula": "Bi2O2(TeO3)", "space_group": "Aem2", "property": "shifts of the vibrations at Γ with pressure", "method": {"name": "harmonic modes at Γ, from force constants by displacements in r²SCAN+rVV10, in cells with 2% less and more volume, with the shape and atoms relaxed", "program": "The DFT code, with our own scripts for the modes and their slopes", "known_error": "In our tests on 14 insulators without moments, half of 62 measured slopes, all under 10 cm⁻¹ per GPa, were met within 0.4, and nine in ten within 1.1."}, "notes": ["A Grüneisen parameter is −d ln ν/d ln V, and a slope is that times the frequency over the bulk modulus, both at zero pressure and 0 K.", "Under 50 cm⁻¹ neither a Grüneisen parameter nor a slope counts as a value, since a small error in the forces can change them much.", "In our tests, two codes' Grüneisen parameters differed by up to 0.15 for lines above 170 cm⁻¹, and mostly by up to 0.4 for those from 90 to 150, and none under 90 was compared. For a line near 90 cm⁻¹ that pressure softens fast, they were −5.9 and −4.4.", "Polar modes are taken at their transverse frequencies.", "The vibrations are calculated without spin–orbit coupling, which can shift them with such heavy atoms.", "The remaining notes are on the crystal's structure and ground state.", "Without spin–orbit coupling, a wide gap in r²SCAN+rVV10 of an oxide of Bi is typically within about 10% of the measured edge of absorption."], "values": {"highest_mode_slope_cm-1_per_GPa": 2.6, "highest_mode_gruneisen_parameter": 0.18, "least_gruneisen_parameter_of_modes_from_50_cm-1": -0.4, "modes": [{"frequency_cm-1": 31, "symmetry": "B2", "allowed_in": "Raman and infrared", "gruneisen_parameter": null, "slope_cm-1_per_GPa": null, "kinetic_energy_and_motion": "Bi 70%, O 18%"}, {"frequency_cm-1": 49, "symmetry": "B1", "allowed_in": "Raman and infrared", "gruneisen_parameter": null, "slope_cm-1_per_GPa": null, "kinetic_energy_and_motion": "Bi 64%, Te 24%"}, {"frequency_cm-1": 51, "symmetry": "A2", "allowed_in": "Raman", "gruneisen_parameter": 2.3, "slope_cm-1_per_GPa": 2.2, "kinetic_energy_and_motion": "Bi 80%, O 15%"}, {"frequency_cm-1": 55, "symmetry": "A1", "allowed_in": "Raman and infrared", "gruneisen_parameter": 1.9, "slope_cm-1_per_GPa": 1.9, "kinetic_energy_and_motion": "Bi 60%, Te 21%, O 19%"}, {"frequency_cm-1": 57, "symmetry": "B2", "allowed_in": "Raman and infrared", "gruneisen_parameter": 3.7, "slope_cm-1_per_GPa": 3.9, "kinetic_energy_and_motion": "Bi 69%, Te 17%"}, {"frequency_cm-1": 59, "symmetry": "B1", "allowed_in": "Raman and infrared", "gruneisen_parameter": -0.2, "slope_cm-1_per_GPa": -0.2, "kinetic_energy_and_motion": "Bi 76%"}, {"frequency_cm-1": 62, "symmetry": "A2", "allowed_in": "Raman", "gruneisen_parameter": 1.5, "slope_cm-1_per_GPa": 1.7, "kinetic_energy_and_motion": "Bi 54%, Te 24%, O 23%"}, {"frequency_cm-1": 63, "symmetry": "A1", "allowed_in": "Raman and infrared", "gruneisen_parameter": 1.2, "slope_cm-1_per_GPa": 1.4, "kinetic_energy_and_motion": "Bi 86%"}, {"frequency_cm-1": 63, "symmetry": "B2", "allowed_in": "Raman and infrared", "gruneisen_parameter": 1.5, "slope_cm-1_per_GPa": 1.8, "kinetic_energy_and_motion": "Bi 53%, O 35%"}, {"frequency_cm-1": 68, "symmetry": "A2", "allowed_in": "Raman", "gruneisen_parameter": 1.7, "slope_cm-1_per_GPa": 2.2, "kinetic_energy_and_motion": "O 40%, Te 36%, Bi 24%"}, {"frequency_cm-1": 71, "symmetry": "A1", "allowed_in": "Raman and infrared", "gruneisen_parameter": 1.4, "slope_cm-1_per_GPa": 1.8, "kinetic_energy_and_motion": "Bi 69%, O 27%"}, {"frequency_cm-1": 74, "symmetry": "A2", "allowed_in": "Raman", "gruneisen_parameter": 0.7, "slope_cm-1_per_GPa": 1.0, "kinetic_energy_and_motion": "Bi 81%"}, {"frequency_cm-1": 76, "symmetry": "B1", "allowed_in": "Raman and infrared", "gruneisen_parameter": 2.1, "slope_cm-1_per_GPa": 2.9, "kinetic_energy_and_motion": "Bi 80%"}, {"frequency_cm-1": 77, "symmetry": "B2", "allowed_in": "Raman and infrared", "gruneisen_parameter": 2.2, "slope_cm-1_per_GPa": 3.2, "kinetic_energy_and_motion": "O 58%, Te 26%, Bi 16%"}, {"frequency_cm-1": 81, "symmetry": "B2", "allowed_in": "Raman and infrared", "gruneisen_parameter": 2.1, "slope_cm-1_per_GPa": 3.2, "kinetic_energy_and_motion": "Te 41%, O 36%, Bi 24%"}, {"frequency_cm-1": 83, "symmetry": "A1", "allowed_in": "Raman and infrared", "gruneisen_parameter": -0.4, "slope_cm-1_per_GPa": -0.6, "kinetic_energy_and_motion": "O 49%, Te 34%, Bi 17%"}, {"frequency_cm-1": 84, "symmetry": "B1", "allowed_in": "Raman and infrared", "gruneisen_parameter": 0.9, "slope_cm-1_per_GPa": 1.4, "kinetic_energy_and_motion": "Bi 78%"}, {"frequency_cm-1": 87, "symmetry": "A2", "allowed_in": "Raman", "gruneisen_parameter": 2.3, "slope_cm-1_per_GPa": 3.7, "kinetic_energy_and_motion": "O 57%, Te 29%"}, {"frequency_cm-1": 89, "symmetry": "B1", "allowed_in": "Raman and infrared", "gruneisen_parameter": 1.7, "slope_cm-1_per_GPa": 2.9, "kinetic_energy_and_motion": "Bi 67%, O 20%"}, {"frequency_cm-1": 96, "symmetry": "A2", "allowed_in": "Raman", "gruneisen_parameter": 0.9, "slope_cm-1_per_GPa": 1.7, "kinetic_energy_and_motion": "Bi 52%, O 43%"}, {"frequency_cm-1": 101, "symmetry": "A1", "allowed_in": "Raman and infrared", "gruneisen_parameter": 1.7, "slope_cm-1_per_GPa": 3.3, "kinetic_energy_and_motion": "Bi 67%, Te 17%, O 16%"}, {"frequency_cm-1": 103, "symmetry": "B1", "allowed_in": "Raman and infrared", "gruneisen_parameter": 1.3, "slope_cm-1_per_GPa": 2.5, "kinetic_energy_and_motion": "Bi 51%, O 32%, Te 16%"}, {"frequency_cm-1": 108, "symmetry": "B1", "allowed_in": "Raman and infrared", "gruneisen_parameter": 1.6, "slope_cm-1_per_GPa": 3.2, "kinetic_energy_and_motion": "Bi 45%, Te 29%, O 26%"}, {"frequency_cm-1": 112, "symmetry": "A1", "allowed_in": "Raman and infrared", "gruneisen_parameter": 0.6, "slope_cm-1_per_GPa": 1.3, "kinetic_energy_and_motion": "Bi 72%"}, {"frequency_cm-1": 113, "symmetry": "A2", "allowed_in": "Raman", "gruneisen_parameter": 0.7, "slope_cm-1_per_GPa": 1.4, "kinetic_energy_and_motion": "Bi 50%, Te 30%, O 20%"}, {"frequency_cm-1": 114, "symmetry": "A1", "allowed_in": "Raman and infrared", "gruneisen_parameter": 1.7, "slope_cm-1_per_GPa": 3.5, "kinetic_energy_and_motion": "Te 56%, O 23%, Bi 21%"}, {"frequency_cm-1": 115, "symmetry": "B1", "allowed_in": "Raman and infrared", "gruneisen_parameter": 1.3, "slope_cm-1_per_GPa": 2.9, "kinetic_energy_and_motion": "O 47%, Te 46%"}, {"frequency_cm-1": 119, "symmetry": "B2", "allowed_in": "Raman and infrared", "gruneisen_parameter": 1.2, "slope_cm-1_per_GPa": 2.7, "kinetic_energy_and_motion": "O 46%, Te 38%, Bi 15%"}, {"frequency_cm-1": 123, "symmetry": "B2", "allowed_in": "Raman and infrared", "gruneisen_parameter": 1.7, "slope_cm-1_per_GPa": 3.9, "kinetic_energy_and_motion": "Bi 59%, O 26%, Te 15%"}, {"frequency_cm-1": 127, "symmetry": "A2", "allowed_in": "Raman", "gruneisen_parameter": 1.3, "slope_cm-1_per_GPa": 3.2, "kinetic_energy_and_motion": "Te 58%, O 23%, Bi 19%"}, {"frequency_cm-1": 133, "symmetry": "A1", "allowed_in": "Raman and infrared", "gruneisen_parameter": 0.6, "slope_cm-1_per_GPa": 1.5, "kinetic_energy_and_motion": "O 43%, Bi 28%, Te 28%"}, {"frequency_cm-1": 133, "symmetry": "B1", "allowed_in": "Raman and infrared", "gruneisen_parameter": 0.3, "slope_cm-1_per_GPa": 0.7, "kinetic_energy_and_motion": "O 49%, Bi 28%, Te 23%"}, {"frequency_cm-1": 139, "symmetry": "A1", "allowed_in": "Raman and infrared", "gruneisen_parameter": 1.1, "slope_cm-1_per_GPa": 2.9, "kinetic_energy_and_motion": "Bi 72%, O 20%"}, {"frequency_cm-1": 140, "symmetry": "B2", "allowed_in": "Raman and infrared", "gruneisen_parameter": 1.0, "slope_cm-1_per_GPa": 2.6, "kinetic_energy_and_motion": "Bi 46%, O 31%, Te 24%"}, {"frequency_cm-1": 144, "symmetry": "B1", "allowed_in": "Raman and infrared", "gruneisen_parameter": 1.0, "slope_cm-1_per_GPa": 2.6, "kinetic_energy_and_motion": "Bi 75%, Te 16%"}, {"frequency_cm-1": 146, "symmetry": "A2", "allowed_in": "Raman", "gruneisen_parameter": 0.7, "slope_cm-1_per_GPa": 2.0, "kinetic_energy_and_motion": "Bi 89%"}, {"frequency_cm-1": 152, "symmetry": "A1", "allowed_in": "Raman and infrared", "gruneisen_parameter": 1.4, "slope_cm-1_per_GPa": 4.0, "kinetic_energy_and_motion": "Bi 47%, O 35%, Te 18%"}, {"frequency_cm-1": 155, "symmetry": "B1", "allowed_in": "Raman and infrared", "gruneisen_parameter": 0.4, "slope_cm-1_per_GPa": 1.2, "kinetic_energy_and_motion": "O 61%, Bi 26%"}, {"frequency_cm-1": 160, "symmetry": "B2", "allowed_in": "Raman and infrared", "gruneisen_parameter": 1.1, "slope_cm-1_per_GPa": 3.4, "kinetic_energy_and_motion": "O 59%, Te 29%"}, {"frequency_cm-1": 161, "symmetry": "A2", "allowed_in": "Raman", "gruneisen_parameter": 1.7, "slope_cm-1_per_GPa": 5.0, "kinetic_energy_and_motion": "O 69%, Te 29%"}, {"frequency_cm-1": 166, "symmetry": "A1", "allowed_in": "Raman and infrared", "gruneisen_parameter": 1.1, "slope_cm-1_per_GPa": 3.3, "kinetic_energy_and_motion": "O 65%, Bi 25%"}, {"frequency_cm-1": 180, "symmetry": "B2", "allowed_in": "Raman and infrared", "gruneisen_parameter": 0.96, "slope_cm-1_per_GPa": 3.2, "kinetic_energy_and_motion": "O 88%"}, {"frequency_cm-1": 184, "symmetry": "A2", "allowed_in": "Raman", "gruneisen_parameter": 0.48, "slope_cm-1_per_GPa": 1.6, "kinetic_energy_and_motion": "O 69%, Bi 18%"}, {"frequency_cm-1": 196, "symmetry": "A1", "allowed_in": "Raman and infrared", "gruneisen_parameter": 0.22, "slope_cm-1_per_GPa": 0.8, "kinetic_energy_and_motion": "O 80%"}, {"frequency_cm-1": 206, "symmetry": "B2", "allowed_in": "Raman and infrared", "gruneisen_parameter": 0.38, "slope_cm-1_per_GPa": 1.5, "kinetic_energy_and_motion": "O 64%, Bi 35%"}, {"frequency_cm-1": 211, "symmetry": "B2", "allowed_in": "Raman and infrared", "gruneisen_parameter": 0.5, "slope_cm-1_per_GPa": 2.0, "kinetic_energy_and_motion": "O 75%"}, {"frequency_cm-1": 211, "symmetry": "A2", "allowed_in": "Raman", "gruneisen_parameter": 0.79, "slope_cm-1_per_GPa": 3.1, "kinetic_energy_and_motion": "O 88%"}, {"frequency_cm-1": 228, "symmetry": "B1", "allowed_in": "Raman and infrared", "gruneisen_parameter": 0.71, "slope_cm-1_per_GPa": 3.0, "kinetic_energy_and_motion": "O 79%, Te 17%"}, {"frequency_cm-1": 235, "symmetry": "A1", "allowed_in": "Raman and infrared", "gruneisen_parameter": 0.27, "slope_cm-1_per_GPa": 1.2, "kinetic_energy_and_motion": "O 70%, Bi 29%"}, {"frequency_cm-1": 240, "symmetry": "A2", "allowed_in": "Raman", "gruneisen_parameter": 0.63, "slope_cm-1_per_GPa": 2.8, "kinetic_energy_and_motion": "O 94%"}, {"frequency_cm-1": 248, "symmetry": "B2", "allowed_in": "Raman and infrared", "gruneisen_parameter": 0.86, "slope_cm-1_per_GPa": 3.9, "kinetic_energy_and_motion": "O 94%"}, {"frequency_cm-1": 251, "symmetry": "B1", "allowed_in": "Raman and infrared", "gruneisen_parameter": 0.89, "slope_cm-1_per_GPa": 4.1, "kinetic_energy_and_motion": "O 91%"}, {"frequency_cm-1": 267, "symmetry": "B1", "allowed_in": "Raman and infrared", "gruneisen_parameter": 0.2, "slope_cm-1_per_GPa": 1.0, "kinetic_energy_and_motion": "O 92%"}, {"frequency_cm-1": 276, "symmetry": "A2", "allowed_in": "Raman", "gruneisen_parameter": 0.52, "slope_cm-1_per_GPa": 2.6, "kinetic_energy_and_motion": "O 95%"}, {"frequency_cm-1": 276, "symmetry": "A1", "allowed_in": "Raman and infrared", "gruneisen_parameter": 0.04, "slope_cm-1_per_GPa": 0.2, "kinetic_energy_and_motion": "O 91%"}, {"frequency_cm-1": 277, "symmetry": "B2", "allowed_in": "Raman and infrared", "gruneisen_parameter": 0.35, "slope_cm-1_per_GPa": 1.8, "kinetic_energy_and_motion": "O 94%"}, {"frequency_cm-1": 291, "symmetry": "A1", "allowed_in": "Raman and infrared", "gruneisen_parameter": 0.18, "slope_cm-1_per_GPa": 1.0, "kinetic_energy_and_motion": "O 86%"}, {"frequency_cm-1": 292, "symmetry": "B1", "allowed_in": "Raman and infrared", "gruneisen_parameter": 0.37, "slope_cm-1_per_GPa": 2.0, "kinetic_energy_and_motion": "O 94%"}, {"frequency_cm-1": 296, "symmetry": "A1", "allowed_in": "Raman and infrared", "gruneisen_parameter": 0.49, "slope_cm-1_per_GPa": 2.7, "kinetic_energy_and_motion": "O 93%"}, {"frequency_cm-1": 313, "symmetry": "B1", "allowed_in": "Raman and infrared", "gruneisen_parameter": 0.75, "slope_cm-1_per_GPa": 4.4, "kinetic_energy_and_motion": "O 90%"}, {"frequency_cm-1": 318, "symmetry": "A2", "allowed_in": "Raman", "gruneisen_parameter": 0.84, "slope_cm-1_per_GPa": 4.9, "kinetic_energy_and_motion": "O 94%"}, {"frequency_cm-1": 322, "symmetry": "B2", "allowed_in": "Raman and infrared", "gruneisen_parameter": 0.86, "slope_cm-1_per_GPa": 5.2, "kinetic_energy_and_motion": "O 94%"}, {"frequency_cm-1": 342, "symmetry": "A1", "allowed_in": "Raman and infrared", "gruneisen_parameter": 0.74, "slope_cm-1_per_GPa": 4.7, "kinetic_energy_and_motion": "O 98%"}, {"frequency_cm-1": 349, "symmetry": "B1", "allowed_in": "Raman and infrared", "gruneisen_parameter": 0.53, "slope_cm-1_per_GPa": 3.5, "kinetic_energy_and_motion": "O 90%"}, {"frequency_cm-1": 350, "symmetry": "B1", "allowed_in": "Raman and infrared", "gruneisen_parameter": 1.09, "slope_cm-1_per_GPa": 7.0, "kinetic_energy_and_motion": "O 95%"}, {"frequency_cm-1": 352, "symmetry": "A2", "allowed_in": "Raman", "gruneisen_parameter": 0.77, "slope_cm-1_per_GPa": 5.0, "kinetic_energy_and_motion": "O 86%"}, {"frequency_cm-1": 357, "symmetry": "B2", "allowed_in": "Raman and infrared", "gruneisen_parameter": 0.84, "slope_cm-1_per_GPa": 5.6, "kinetic_energy_and_motion": "O 91%"}, {"frequency_cm-1": 369, "symmetry": "A1", "allowed_in": "Raman and infrared", "gruneisen_parameter": 0.76, "slope_cm-1_per_GPa": 5.2, "kinetic_energy_and_motion": "O 89%"}, {"frequency_cm-1": 394, "symmetry": "A1", "allowed_in": "Raman and infrared", "gruneisen_parameter": 0.42, "slope_cm-1_per_GPa": 3.0, "kinetic_energy_and_motion": "O 98%"}, {"frequency_cm-1": 397, "symmetry": "B2", "allowed_in": "Raman and infrared", "gruneisen_parameter": 0.45, "slope_cm-1_per_GPa": 3.3, "kinetic_energy_and_motion": "O 98%"}, {"frequency_cm-1": 430, "symmetry": "A2", "allowed_in": "Raman", "gruneisen_parameter": 0.81, "slope_cm-1_per_GPa": 6.5, "kinetic_energy_and_motion": "O 99%"}, {"frequency_cm-1": 434, "symmetry": "B2", "allowed_in": "Raman and infrared", "gruneisen_parameter": 0.4, "slope_cm-1_per_GPa": 3.2, "kinetic_energy_and_motion": "O 97%"}, {"frequency_cm-1": 467, "symmetry": "B1", "allowed_in": "Raman and infrared", "gruneisen_parameter": 0.64, "slope_cm-1_per_GPa": 5.5, "kinetic_energy_and_motion": "O 99%"}, {"frequency_cm-1": 498, "symmetry": "A2", "allowed_in": "Raman", "gruneisen_parameter": 0.49, "slope_cm-1_per_GPa": 4.5, "kinetic_energy_and_motion": "O 98%"}, {"frequency_cm-1": 518, "symmetry": "A1", "allowed_in": "Raman and infrared", "gruneisen_parameter": 0.37, "slope_cm-1_per_GPa": 3.5, "kinetic_energy_and_motion": "O 96%"}, {"frequency_cm-1": 519, "symmetry": "A2", "allowed_in": "Raman", "gruneisen_parameter": 0.54, "slope_cm-1_per_GPa": 5.2, "kinetic_energy_and_motion": "O 98%"}, {"frequency_cm-1": 521, "symmetry": "B1", "allowed_in": "Raman and infrared", "gruneisen_parameter": 0.21, "slope_cm-1_per_GPa": 2.0, "kinetic_energy_and_motion": "O 95%"}, {"frequency_cm-1": 567, "symmetry": "B1", "allowed_in": "Raman and infrared", "gruneisen_parameter": 0.34, "slope_cm-1_per_GPa": 3.6, "kinetic_energy_and_motion": "O 98%"}, {"frequency_cm-1": 586, "symmetry": "B2", "allowed_in": "Raman and infrared", "gruneisen_parameter": 0.25, "slope_cm-1_per_GPa": 2.7, "kinetic_energy_and_motion": "O 97%"}, {"frequency_cm-1": 623, "symmetry": "A1", "allowed_in": "Raman and infrared", "gruneisen_parameter": 0.26, "slope_cm-1_per_GPa": 3.0, "kinetic_energy_and_motion": "O 91%; stretches Te–O"}, {"frequency_cm-1": 628, "symmetry": "B1", "allowed_in": "Raman and infrared", "gruneisen_parameter": 0.26, "slope_cm-1_per_GPa": 3.0, "kinetic_energy_and_motion": "O 97%"}, {"frequency_cm-1": 643, "symmetry": "B1", "allowed_in": "Raman and infrared", "gruneisen_parameter": 0.3, "slope_cm-1_per_GPa": 3.5, "kinetic_energy_and_motion": "O 88%; stretches Te–O"}, {"frequency_cm-1": 646, "symmetry": "B2", "allowed_in": "Raman and infrared", "gruneisen_parameter": 0.08, "slope_cm-1_per_GPa": 0.9, "kinetic_energy_and_motion": "O 89%; stretches Te–O"}, {"frequency_cm-1": 649, "symmetry": "A2", "allowed_in": "Raman", "gruneisen_parameter": 0.16, "slope_cm-1_per_GPa": 2.0, "kinetic_energy_and_motion": "O 90%; stretches Te–O"}, {"frequency_cm-1": 656, "symmetry": "A1", "allowed_in": "Raman and infrared", "gruneisen_parameter": 0.2, "slope_cm-1_per_GPa": 2.4, "kinetic_energy_and_motion": "O 93%"}, {"frequency_cm-1": 665, "symmetry": "B2", "allowed_in": "Raman and infrared", "gruneisen_parameter": 0.3, "slope_cm-1_per_GPa": 3.7, "kinetic_energy_and_motion": "O 89%; stretches Te–O"}, {"frequency_cm-1": 670, "symmetry": "A2", "allowed_in": "Raman", "gruneisen_parameter": 0.34, "slope_cm-1_per_GPa": 4.2, "kinetic_energy_and_motion": "O 89%; stretches Te–O"}, {"frequency_cm-1": 701, "symmetry": "B1", "allowed_in": "Raman and infrared", "gruneisen_parameter": 0.2, "slope_cm-1_per_GPa": 2.6, "kinetic_energy_and_motion": "O 90%; stretches Te–O"}, {"frequency_cm-1": 737, "symmetry": "B2", "allowed_in": "Raman and infrared", "gruneisen_parameter": 0.11, "slope_cm-1_per_GPa": 1.5, "kinetic_energy_and_motion": "O 93%; stretches Te–O"}, {"frequency_cm-1": 739, "symmetry": "A1", "allowed_in": "Raman and infrared", "gruneisen_parameter": 0.15, "slope_cm-1_per_GPa": 2.1, "kinetic_energy_and_motion": "O 90%; stretches Te–O"}, {"frequency_cm-1": 740, "symmetry": "A2", "allowed_in": "Raman", "gruneisen_parameter": 0.17, "slope_cm-1_per_GPa": 2.4, "kinetic_energy_and_motion": "O 93%; stretches Te–O"}, {"frequency_cm-1": 754, "symmetry": "B1", "allowed_in": "Raman and infrared", "gruneisen_parameter": 0.19, "slope_cm-1_per_GPa": 2.7, "kinetic_energy_and_motion": "O 94%; stretches Te–O"}, {"frequency_cm-1": 766, "symmetry": "A1", "allowed_in": "Raman and infrared", "gruneisen_parameter": 0.18, "slope_cm-1_per_GPa": 2.6, "kinetic_energy_and_motion": "O 93%; stretches Te–O"}], "bulk_modulus_GPa": 54, "percent_change_of_axes_for_1_percent_of_volume": {"a": 0.42, "b": 0.32, "c": 0.26}}, "structure": {"cell": {"a": 11.542, "b": 16.442, "c": 5.497}, "sites": [["Bi", "4c", 0.1208, 0.25, 0], ["Bi", "4c", 0.3763, 0.25, 0.4822], ["Bi", "8d", 0.1088, 0.085, 0.4682], ["Te", "8d", 0.3685, 0.0797, 0.9602], ["O", "4a", 0, 0, 0.2671], ["O", "4c", 0.2095, 0.25, 0.3492], ["O", "8d", 0.0186, 0.1606, 0.1884], ["O", "8d", 0.2349, 0.0454, 0.1216], ["O", "8d", 0.2965, 0.1593, 0.7682], ["O", "8d", 0.4336, 0.1449, 0.2061]], "relaxed_in": "r²SCAN+rVV10", "starting_structure": "a measured one from the Crystallography Open Database"}, "ground_state": {"method": "r²SCAN+rVV10", "program": "dft", "energy_above_hull_meV_per_atom": 0, "magnetic_order": "none"}, "notes_on_the_results": {"notes": ["A separate calculation of its harmonic spectrum, by frozen waves, found no imaginary mode at its own wavevectors."]}, "run_times": {"this_property": ["r²SCAN+rVV10 relaxation in a fixed cell, 6 runs (32 atoms, 96 k-points): from 31 s (1 step) to 1.8 min (8 steps) on 16 vCPUs (AMD EPYC), summing to 8.0 min.", "r²SCAN+rVV10 finite-difference Γ-point phonons with their ground state, 3 runs (32 atoms, 45 k-points): 11 to 15 min each on 16 vCPUs (AMD EPYC), summing to 39 min.", "Together these used 12 vCPU-hours."]}}